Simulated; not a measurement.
{"formula": "MgB2", "space_group": "P6/mmm", "property": "relaxed structure and ground state", "method": {"name": "vdW-DF2", "program": "VASP 6.6.1", "in_general": "The crystal is relaxed with density functional theory in VASP, a plane-wave PAW code, using vdW-DF2, a nonlocal van der Waals functional, with spin. DFT starts from a learned potential's guess (PET-MAD or PET-OMat) where that lies near the starting structure, and from the starting structure too where the guess goes far. A few collinear magnetic orders are tried wherever a moment survives, and the relaxation keeps the starting symmetry unless such an order lowers it. All this is at 0 K, for perfectly ordered crystals, without zero-point energy, spin–orbit coupling or a Hubbard U. VASP gives the energies, forces and stresses, and our own optimiser moves the atoms and the cell, with the stress corrected for the finite cutoff."}, "structure": {"cell": {"a": 3.085, "c": 3.547}, "sites": [["Mg", "1a", 0, 0, 0], ["B", "2d", "1/3", "2/3", 0.5]], "relaxed_in": "vdW-DF2", "starting_structure": "a measured one from the Crystallography Open Database", "before_relaxation": {"space_group": "P6/mmm", "cell": {"a": 3.085, "c": 3.523}, "sites": [["Mg", "1a", 0, 0, 0], ["B", "2d", "1/3", "2/3", 0.5]]}}, "values": {"volume_Å3_per_atom": 9.75, "density_g_per_cm3": 2.61, "formation_energy_eV_per_atom": -0.144, "band_gap_eV": 0.0, "magnetic_order": "none"}, "measured": ["Measured at an unlisted temperature: a = 3.085 Å and c = 3.523 Å (J. Appl. Chem. USSR, engl. trans. 44, 970, 1971; COD 1000026). The relaxed volume is 0.7% larger."], "notes_on_the_results": {"notes": ["Relaxed MgB₂: space group P6/mmm, 3 atoms in the primitive cell, 9.75 Å³ per atom, 2.61 g/cm³", "Neighbours: Mg has 12 B at 2.51 Å and 6 Mg at 3.09 Å. B has 3 B at 1.78 Å and 6 Mg at 2.51 Å.", "Formation energy: −0.144 eV per atom, from hcp Mg (space group P6_3/mmc) and α-rhombohedral B (space group R-3m).", "Magnetism: no moments survive from a start with parallel spins.", "Band gap (vdW-DF2): none, so it is a metal. The density of states at the Fermi level, averaged over about 0.1 eV, is 0.24 per eV per atom."]}, "run_times": {"this_calculation": ["VASP, vdW-DF2 single point (3 atoms, 180 k-points, spin-polarised, light settings): 11 s on 16 vCPUs (AMD EPYC).", "The learned potential PET-OMat, finite-difference Hessian to precondition DFT's relaxation, 2 runs (3 atoms): 7 to 8 s each on 4 vCPUs (AMD EPYC).", "VASP, vdW-DF2 relaxation, 2 runs (3 atoms, 4 steps): 33 s (900 k-points) and 40 s (4,335 k-points) on 16 vCPUs (AMD EPYC).", "VASP, vdW-DF2 single point with band energies (3 atoms, 1,859 k-points, bands at 288 k-points): 16 s on 16 vCPUs (AMD EPYC).", "Together these used 28 vCPU-minutes."]}}